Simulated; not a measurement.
{"series": "On HfF₄(100), Si(CH₃)₃L hands one L to one Hf atom, and leaves with one of the surface's halogen atoms", "what_changes": "the ligand L", "about": "These values are gathered from the members' own records, and the series may have further members that aren't given here. A pair of members is compared in the methods that have both. The methods disagree on it if two put it in opposite orders, each by more than any stated margin, and it's otherwise too close to tell if one is within that margin. Signs are counted likewise. A percentage is null where the mean size is within the margin. Agreement between methods doesn't show that they're right.", "quantities": [{"quantity": "the barrier from the lowest earlier minimum on the surface to the saddle, in eV", "methods_and_checks": ["A model of a step in thermal atomic layer etching. Materials and reagents are varied systematically, so this pair needn't be a known or workable etch. A star marks what is bound to the surface. Each gas is the one written molecule, though some would condense or form dimers, as those of Al and Ga do strongly. Plane-wave PAW DFT on slabs in the DFT code, with no zero-point terms. A learned potential proposed the structures, r²SCAN+rVV10 converged them, and any other method is a single point on those. This sort missed our check against the temperatures at which chlorosilanes begin to exchange Cl for F on fluoride powders, which tests only an order. Over 14 cases, the path's highest point over the free reagent in r²SCAN+rVV10 put 16 of 22 like pairs (73%) in the measured order, where the mark was 75% and chance gives 50%. No other reagent or sort of surface was tested. Si(CH₃)₄, which doesn't react, lay above SiCl₄ on 5 of the 5 fluorides that have both values, where the mark was 5 of 6. No single step's measured barrier was found. RPBE has no dispersion term, so can put a state that dispersion binds, as it does a large adsorbed molecule, far too high. The methods' agreement is therefore also counted without it. A search with twice the effort and another seed led DFT to a highest saddle or a product over 0.1 eV lower in 8 of 28 repeated cases (by up to 1.19 eV), and to another sort of outcome in 3. On bare oxides alone, it found a lower one in 4 of 7. "], "members": [{"member": "CH₃", "note": "F* + Si(CH₃)₄ → CH₃* + SiF(CH₃)₃. Si goes to a terminal F of the same Hf atom.", "r²SCAN+rVV10": 1.42, "HSE06-D3(BJ)": 1.48, "rev-vdW-DF2": 1.39, "RPBE": 1.62, "ωB97M-V": 1.37}, {"member": "Cl", "note": "F* + SiCl(CH₃)₃ → Cl* + SiF(CH₃)₃. Si goes to a terminal F of the same Hf atom.", "r²SCAN+rVV10": 1.0, "HSE06-D3(BJ)": 1.0, "rev-vdW-DF2": 0.95, "RPBE": 0.85, "ωB97M-V": 0.99}, {"member": "NMe₂", "note": "F* + Si(CH₃)₃(NMe₂) → NMe₂* + SiF(CH₃)₃. NMe₂ is dimethylamide. Si goes to a terminal F of the same Hf atom. Its own record lists a doubt.", "r²SCAN+rVV10": 1.46, "HSE06-D3(BJ)": 1.4, "rev-vdW-DF2": 1.37, "RPBE": 1.18, "ωB97M-V": 1.51}], "agreement": {"margin": 0.03, "all methods but RPBE": {"on_each_member's_sign": {"agree": 3, "disagree": 0}, "on_each_pair's_order": {"agree": 2, "disagree": 1}}, "all methods": {"on_each_member's_sign": {"agree": 3, "disagree": 0}, "on_each_pair's_order": {"agree": 2, "disagree": 1}}, "HSE06-D3(BJ) against r²SCAN+rVV10": {"on_each_member's_sign": {"agree": 3, "disagree": 0}, "on_each_pair's_order": {"agree": 2, "disagree": 1}, "mean_difference": 0.0, "mean_absolute_difference_as_percent_of_the_mean_size": 3.1, "mean_absolute_difference_in_changes_between_members_as_percent_of_their_mean_size": 26.1}, "rev-vdW-DF2 against r²SCAN+rVV10": {"on_each_member's_sign": {"agree": 3, "disagree": 0}, "on_each_pair's_order": {"agree": 2, "disagree": 0, "too_close_to_tell": 1}, "mean_difference": -0.0567, "mean_absolute_difference_as_percent_of_the_mean_size": 4.4, "mean_absolute_difference_in_changes_between_members_as_percent_of_their_mean_size": 13.0}, "ωB97M-V against r²SCAN+rVV10": {"on_each_member's_sign": {"agree": 3, "disagree": 0}, "on_each_pair's_order": {"agree": 3, "disagree": 0}, "mean_difference": -0.00333, "mean_absolute_difference_as_percent_of_the_mean_size": 2.8, "mean_absolute_difference_in_changes_between_members_as_percent_of_their_mean_size": 21.7}, "RPBE against r²SCAN+rVV10": {"on_each_member's_sign": {"agree": 3, "disagree": 0}, "on_each_pair's_order": {"agree": 2, "disagree": 1}, "mean_difference": -0.0767, "mean_absolute_difference_as_percent_of_the_mean_size": 16.2, "mean_absolute_difference_in_changes_between_members_as_percent_of_their_mean_size": 104.3}}}, {"quantity": "the largest rise on the whole way from the reactants to the products, any desorption included, in eV", "methods_and_checks": ["A model of a step in thermal atomic layer etching. Materials and reagents are varied systematically, so this pair needn't be a known or workable etch. A star marks what is bound to the surface. Each gas is the one written molecule, though some would condense or form dimers, as those of Al and Ga do strongly. Plane-wave PAW DFT on slabs in the DFT code, with no zero-point terms. A learned potential proposed the structures, r²SCAN+rVV10 converged them, and any other method is a single point on those. This sort missed our check against the temperatures at which chlorosilanes begin to exchange Cl for F on fluoride powders, which tests only an order. Over 14 cases, the path's highest point over the free reagent in r²SCAN+rVV10 put 16 of 22 like pairs (73%) in the measured order, where the mark was 75% and chance gives 50%. No other reagent or sort of surface was tested. Si(CH₃)₄, which doesn't react, lay above SiCl₄ on 5 of the 5 fluorides that have both values, where the mark was 5 of 6. No single step's measured barrier was found. RPBE has no dispersion term, so can put a state that dispersion binds, as it does a large adsorbed molecule, far too high. The methods' agreement is therefore also counted without it. A search with twice the effort and another seed led DFT to a highest saddle or a product over 0.1 eV lower in 8 of 28 repeated cases (by up to 1.19 eV), and to another sort of outcome in 3. On bare oxides alone, it found a lower one in 4 of 7. "], "members": [{"member": "CH₃", "note": "F* + Si(CH₃)₄ → CH₃* + SiF(CH₃)₃. Si goes to a terminal F of the same Hf atom.", "r²SCAN+rVV10": 1.42, "HSE06-D3(BJ)": 1.48, "rev-vdW-DF2": 1.39, "RPBE": 2.08, "ωB97M-V": 1.37}, {"member": "Cl", "note": "F* + SiCl(CH₃)₃ → Cl* + SiF(CH₃)₃. Si goes to a terminal F of the same Hf atom. In r²SCAN+rVV10 it is the leaving molecule's desorption (with any later settling of the surface), after the exchange, from the most strongly bound state that a separate search found, into which no path was calculated. Along the path alone it's 1.00 eV.", "r²SCAN+rVV10": 1.35, "HSE06-D3(BJ)": 1.27, "rev-vdW-DF2": 1.08, "RPBE": 1.06, "ωB97M-V": 1.38}, {"member": "NMe₂", "note": "F* + Si(CH₃)₃(NMe₂) → NMe₂* + SiF(CH₃)₃. NMe₂ is dimethylamide. Si goes to a terminal F of the same Hf atom. Its own record lists a doubt.", "r²SCAN+rVV10": 1.48, "HSE06-D3(BJ)": 1.4, "rev-vdW-DF2": 1.37, "RPBE": 1.44, "ωB97M-V": 1.57}], "agreement": {"margin": 0.03, "all methods but RPBE": {"on_each_member's_sign": {"agree": 3, "disagree": 0}, "on_each_pair's_order": {"agree": 1, "disagree": 1, "too_close_to_tell": 1}}, "all methods": {"on_each_member's_sign": {"agree": 3, "disagree": 0}, "on_each_pair's_order": {"agree": 1, "disagree": 1, "too_close_to_tell": 1}}, "HSE06-D3(BJ) against r²SCAN+rVV10": {"on_each_member's_sign": {"agree": 3, "disagree": 0}, "on_each_pair's_order": {"agree": 2, "disagree": 1}, "mean_difference": -0.0333, "mean_absolute_difference_as_percent_of_the_mean_size": 5.2, "mean_absolute_difference_in_changes_between_members_as_percent_of_their_mean_size": 107.7}, "rev-vdW-DF2 against r²SCAN+rVV10": {"on_each_member's_sign": {"agree": 3, "disagree": 0}, "on_each_pair's_order": {"agree": 2, "disagree": 0, "too_close_to_tell": 1}, "mean_difference": -0.137, "mean_absolute_difference_as_percent_of_the_mean_size": 9.6, "mean_absolute_difference_in_changes_between_members_as_percent_of_their_mean_size": 184.6}, "ωB97M-V against r²SCAN+rVV10": {"on_each_member's_sign": {"agree": 3, "disagree": 0}, "on_each_pair's_order": {"agree": 2, "disagree": 0, "too_close_to_tell": 1}, "mean_difference": 0.0233, "mean_absolute_difference_as_percent_of_the_mean_size": 4.0, "mean_absolute_difference_in_changes_between_members_as_percent_of_their_mean_size": 107.7}, "RPBE against r²SCAN+rVV10": {"on_each_member's_sign": {"agree": 3, "disagree": 0}, "on_each_pair's_order": {"agree": 2, "disagree": 1}, "mean_difference": 0.11, "mean_absolute_difference_as_percent_of_the_mean_size": 23.3, "mean_absolute_difference_in_changes_between_members_as_percent_of_their_mean_size": 730.8}}}, {"quantity": "the saddle's energy from the gas, in eV", "methods_and_checks": ["A model of a step in thermal atomic layer etching. Materials and reagents are varied systematically, so this pair needn't be a known or workable etch. A star marks what is bound to the surface. Each gas is the one written molecule, though some would condense or form dimers, as those of Al and Ga do strongly. Plane-wave PAW DFT on slabs in the DFT code, with no zero-point terms. A learned potential proposed the structures, r²SCAN+rVV10 converged them, and any other method is a single point on those. This sort missed our check against the temperatures at which chlorosilanes begin to exchange Cl for F on fluoride powders, which tests only an order. Over 14 cases, the path's highest point over the free reagent in r²SCAN+rVV10 put 16 of 22 like pairs (73%) in the measured order, where the mark was 75% and chance gives 50%. No other reagent or sort of surface was tested. Si(CH₃)₄, which doesn't react, lay above SiCl₄ on 5 of the 5 fluorides that have both values, where the mark was 5 of 6. No single step's measured barrier was found. RPBE has no dispersion term, so can put a state that dispersion binds, as it does a large adsorbed molecule, far too high. The methods' agreement is therefore also counted without it. A search with twice the effort and another seed led DFT to a highest saddle or a product over 0.1 eV lower in 8 of 28 repeated cases (by up to 1.19 eV), and to another sort of outcome in 3. On bare oxides alone, it found a lower one in 4 of 7. "], "members": [{"member": "CH₃", "note": "F* + Si(CH₃)₄ → CH₃* + SiF(CH₃)₃. Si goes to a terminal F of the same Hf atom.", "r²SCAN+rVV10": 0.83, "HSE06-D3(BJ)": 0.91, "rev-vdW-DF2": 1.0, "RPBE": 2.08, "ωB97M-V": 0.79}, {"member": "Cl", "note": "F* + SiCl(CH₃)₃ → Cl* + SiF(CH₃)₃. Si goes to a terminal F of the same Hf atom.", "r²SCAN+rVV10": -0.13, "HSE06-D3(BJ)": -0.07, "rev-vdW-DF2": 0.05, "RPBE": 1.06, "ωB97M-V": -0.19}, {"member": "NMe₂", "note": "F* + Si(CH₃)₃(NMe₂) → NMe₂* + SiF(CH₃)₃. NMe₂ is dimethylamide. Si goes to a terminal F of the same Hf atom. Its own record lists a doubt.", "r²SCAN+rVV10": -0.4, "HSE06-D3(BJ)": -0.24, "rev-vdW-DF2": -0.09, "RPBE": 1.44, "ωB97M-V": -0.39}], "agreement": {"margin": 0.03, "all methods but RPBE": {"on_each_member's_sign": {"agree": 2, "disagree": 1}, "on_each_pair's_order": {"agree": 3, "disagree": 0}}, "all methods": {"on_each_member's_sign": {"agree": 1, "disagree": 2}, "on_each_pair's_order": {"agree": 2, "disagree": 1}}, "HSE06-D3(BJ) against r²SCAN+rVV10": {"on_each_member's_sign": {"agree": 3, "disagree": 0}, "on_each_pair's_order": {"agree": 3, "disagree": 0}, "mean_difference": 0.1, "mean_absolute_difference_as_percent_of_the_mean_size": 22.1, "mean_absolute_difference_in_changes_between_members_as_percent_of_their_mean_size": 8.1}, "rev-vdW-DF2 against r²SCAN+rVV10": {"on_each_member's_sign": {"agree": 2, "disagree": 1}, "on_each_pair's_order": {"agree": 3, "disagree": 0}, "mean_difference": 0.22, "mean_absolute_difference_as_percent_of_the_mean_size": 48.5, "mean_absolute_difference_in_changes_between_members_as_percent_of_their_mean_size": 11.4}, "ωB97M-V against r²SCAN+rVV10": {"on_each_member's_sign": {"agree": 3, "disagree": 0}, "on_each_pair's_order": {"agree": 3, "disagree": 0}, "mean_difference": -0.03, "mean_absolute_difference_as_percent_of_the_mean_size": 8.1, "mean_absolute_difference_in_changes_between_members_as_percent_of_their_mean_size": 5.7}, "RPBE against r²SCAN+rVV10": {"on_each_member's_sign": {"agree": 1, "disagree": 2}, "on_each_pair's_order": {"agree": 2, "disagree": 1}, "mean_difference": 1.43, "mean_absolute_difference_as_percent_of_the_mean_size": 314.7, "mean_absolute_difference_in_changes_between_members_as_percent_of_their_mean_size": 52.8}}}, {"quantity": "the adsorption energy, in eV", "methods_and_checks": ["A model of a step in thermal atomic layer etching. Materials and reagents are varied systematically, so this pair needn't be a known or workable etch. A star marks what is bound to the surface. Each gas is the one written molecule, though some would condense or form dimers, as those of Al and Ga do strongly. Plane-wave PAW DFT on slabs in the DFT code, with no zero-point terms. A learned potential proposed the structures, r²SCAN+rVV10 converged them, and any other method is a single point on those. This sort missed our check against the temperatures at which chlorosilanes begin to exchange Cl for F on fluoride powders, which tests only an order. Over 14 cases, the path's highest point over the free reagent in r²SCAN+rVV10 put 16 of 22 like pairs (73%) in the measured order, where the mark was 75% and chance gives 50%. No other reagent or sort of surface was tested. Si(CH₃)₄, which doesn't react, lay above SiCl₄ on 5 of the 5 fluorides that have both values, where the mark was 5 of 6. No single step's measured barrier was found. RPBE has no dispersion term, so can put a state that dispersion binds, as it does a large adsorbed molecule, far too high. The methods' agreement is therefore also counted without it. A search with twice the effort and another seed led DFT to a highest saddle or a product over 0.1 eV lower in 8 of 28 repeated cases (by up to 1.19 eV), and to another sort of outcome in 3. On bare oxides alone, it found a lower one in 4 of 7. "], "members": [{"member": "CH₃", "note": "F* + Si(CH₃)₄ → CH₃* + SiF(CH₃)₃.", "r²SCAN+rVV10": -0.59, "HSE06-D3(BJ)": -0.57, "rev-vdW-DF2": -0.39, "RPBE": 0.46, "ωB97M-V": -0.58}, {"member": "Cl", "note": "F* + SiCl(CH₃)₃ → Cl* + SiF(CH₃)₃.", "r²SCAN+rVV10": -1.13, "HSE06-D3(BJ)": -1.08, "rev-vdW-DF2": -0.9, "RPBE": 0.21, "ωB97M-V": -1.18}, {"member": "NMe₂", "note": "F* + Si(CH₃)₃(NMe₂) → NMe₂* + SiF(CH₃)₃. NMe₂ is dimethylamide. Its own record lists a doubt.", "r²SCAN+rVV10": -1.85, "HSE06-D3(BJ)": -1.64, "rev-vdW-DF2": -1.45, "RPBE": 0.26, "ωB97M-V": -1.89}], "agreement": {"margin": 0.03, "all methods but RPBE": {"on_each_member's_sign": {"agree": 3, "disagree": 0}, "on_each_pair's_order": {"agree": 3, "disagree": 0}}, "all methods": {"on_each_member's_sign": {"agree": 0, "disagree": 3}, "on_each_pair's_order": {"agree": 2, "disagree": 1}}, "HSE06-D3(BJ) against r²SCAN+rVV10": {"on_each_member's_sign": {"agree": 3, "disagree": 0}, "on_each_pair's_order": {"agree": 3, "disagree": 0}, "mean_difference": 0.0933, "mean_absolute_difference_as_percent_of_the_mean_size": 7.8, "mean_absolute_difference_in_changes_between_members_as_percent_of_their_mean_size": 15.1}, "rev-vdW-DF2 against r²SCAN+rVV10": {"on_each_member's_sign": {"agree": 3, "disagree": 0}, "on_each_pair's_order": {"agree": 3, "disagree": 0}, "mean_difference": 0.277, "mean_absolute_difference_as_percent_of_the_mean_size": 23.2, "mean_absolute_difference_in_changes_between_members_as_percent_of_their_mean_size": 15.9}, "ωB97M-V against r²SCAN+rVV10": {"on_each_member's_sign": {"agree": 3, "disagree": 0}, "on_each_pair's_order": {"agree": 3, "disagree": 0}, "mean_difference": -0.0267, "mean_absolute_difference_as_percent_of_the_mean_size": 2.8, "mean_absolute_difference_in_changes_between_members_as_percent_of_their_mean_size": 4.8}, "RPBE against r²SCAN+rVV10": {"on_each_member's_sign": {"agree": 0, "disagree": 3}, "on_each_pair's_order": {"agree": 2, "disagree": 1}, "mean_difference": 1.5, "mean_absolute_difference_as_percent_of_the_mean_size": 126.1, "mean_absolute_difference_in_changes_between_members_as_percent_of_their_mean_size": 84.1}}}, {"quantity": "the reaction energy, in eV", "methods_and_checks": ["A model of a step in thermal atomic layer etching. Materials and reagents are varied systematically, so this pair needn't be a known or workable etch. A star marks what is bound to the surface. Each gas is the one written molecule, though some would condense or form dimers, as those of Al and Ga do strongly. Plane-wave PAW DFT on slabs in the DFT code, with no zero-point terms. A learned potential proposed the structures, r²SCAN+rVV10 converged them, and any other method is a single point on those. This sort missed our check against the temperatures at which chlorosilanes begin to exchange Cl for F on fluoride powders, which tests only an order. Over 14 cases, the path's highest point over the free reagent in r²SCAN+rVV10 put 16 of 22 like pairs (73%) in the measured order, where the mark was 75% and chance gives 50%. No other reagent or sort of surface was tested. Si(CH₃)₄, which doesn't react, lay above SiCl₄ on 5 of the 5 fluorides that have both values, where the mark was 5 of 6. No single step's measured barrier was found. RPBE has no dispersion term, so can put a state that dispersion binds, as it does a large adsorbed molecule, far too high. The methods' agreement is therefore also counted without it. A search with twice the effort and another seed led DFT to a highest saddle or a product over 0.1 eV lower in 8 of 28 repeated cases (by up to 1.19 eV), and to another sort of outcome in 3. On bare oxides alone, it found a lower one in 4 of 7. "], "members": [{"member": "CH₃", "note": "F* + Si(CH₃)₄ → CH₃* + SiF(CH₃)₃.", "r²SCAN+rVV10": 0.65, "HSE06-D3(BJ)": 0.63, "rev-vdW-DF2": 0.71, "RPBE": 0.8, "ωB97M-V": 0.61}, {"member": "Cl", "note": "F* + SiCl(CH₃)₃ → Cl* + SiF(CH₃)₃.", "r²SCAN+rVV10": -0.16, "HSE06-D3(BJ)": -0.15, "rev-vdW-DF2": -0.11, "RPBE": 0.01, "ωB97M-V": -0.16}, {"member": "NMe₂", "note": "F* + Si(CH₃)₃(NMe₂) → NMe₂* + SiF(CH₃)₃. NMe₂ is dimethylamide. The surface after is in the lowest form that was found with the ligand on that atom, and not the path's own. Its own record lists a doubt.", "r²SCAN+rVV10": -0.43, "rev-vdW-DF2": -0.32, "RPBE": -0.03, "HSE06-D3(BJ)": -0.39, "ωB97M-V": -0.36}], "agreement": {"margin": 0.03, "all methods but RPBE": {"on_each_member's_sign": {"agree": 3, "disagree": 0}, "on_each_pair's_order": {"agree": 3, "disagree": 0}}, "all methods": {"on_each_member's_sign": {"agree": 1, "disagree": 0, "too_close_to_tell": 2}, "on_each_pair's_order": {"agree": 3, "disagree": 0}}, "HSE06-D3(BJ) against r²SCAN+rVV10": {"on_each_member's_sign": {"agree": 3, "disagree": 0}, "on_each_pair's_order": {"agree": 3, "disagree": 0}, "mean_difference": 0.01, "mean_absolute_difference_as_percent_of_the_mean_size": 5.6, "mean_absolute_difference_in_changes_between_members_as_percent_of_their_mean_size": 5.6}, "rev-vdW-DF2 against r²SCAN+rVV10": {"on_each_member's_sign": {"agree": 3, "disagree": 0}, "on_each_pair's_order": {"agree": 3, "disagree": 0}, "mean_difference": 0.0733, "mean_absolute_difference_as_percent_of_the_mean_size": 17.7, "mean_absolute_difference_in_changes_between_members_as_percent_of_their_mean_size": 5.6}, "ωB97M-V against r²SCAN+rVV10": {"on_each_member's_sign": {"agree": 3, "disagree": 0}, "on_each_pair's_order": {"agree": 3, "disagree": 0}, "mean_difference": 0.01, "mean_absolute_difference_as_percent_of_the_mean_size": 8.9, "mean_absolute_difference_in_changes_between_members_as_percent_of_their_mean_size": 10.2}, "RPBE against r²SCAN+rVV10": {"on_each_member's_sign": {"agree": 1, "disagree": 0, "too_close_to_tell": 2}, "on_each_pair's_order": {"agree": 3, "disagree": 0}, "mean_difference": 0.24, "mean_absolute_difference_as_percent_of_the_mean_size": 58.1, "mean_absolute_difference_in_changes_between_members_as_percent_of_their_mean_size": 23.1}}}]}